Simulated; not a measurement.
{"series": "Hf0.5Zr0.5O2 with n Ba on cation sites and n anion vacancies, in a cell of 32 formula units, as a (111) film at -2% strain", "what_changes": "the number n", "about": "These values are gathered from the members' own records, and the series may have further members that aren't given here. A pair of members is compared in the methods that have both. The methods disagree on it if two put it in opposite orders, each by more than any stated margin, and it's otherwise too close to tell if one is within that margin. Signs are counted likewise. A percentage is null where the mean size is within the margin. Agreement between methods doesn't show that they're right.", "quantities": [{"quantity": "the monoclinic (P2₁/c) phase's energy over that of the polar phase in the film's named orientation, in meV per formula unit"}, {"quantity": "the tetragonal (P4₂/nmc) phase's energy over that of the polar phase in the film's named orientation, in meV per formula unit"}, {"quantity": "the best-oriented polar phase's energy over that of the polar phase in the film's named orientation, in meV per formula unit"}, {"quantity": "the polar phase's gap, in eV", "methods_and_checks": ["DFT, from structures that the learned potential PET-MAD proposed. Each semilocal functional has its own relaxations, and any other method is a single point on those of r²SCAN+rVV10. A film is a bulk cell, strained from its own composition's stress-free polar phase. The gap counts a defect's level. The nearest checks against measurements follow. The HSE06 gap, against a film of Hf0.5Zr0.5O2: 6% too high on 1 value (mark 10%). This met our marks."], "agreement": {"margin": 0.03, "all methods": {"on_each_pair's_order": {"agree": 2, "disagree": 0, "too_close_to_tell": 1}}}}, {"quantity": "the barrier to uniform reversal across the cation planes, in meV per formula unit"}, {"quantity": "the barrier on the lowest free path found, in meV per formula unit"}, {"quantity": "the polarisation that reverses across the cation planes, in μC/cm²", "methods_and_checks": ["DFT, from structures that the learned potential PET-MAD proposed. Each semilocal functional has its own relaxations, and any other method is a single point on those of r²SCAN+rVV10. A film is a bulk cell, strained from its own composition's stress-free polar phase. The nearest checks against measurements follow, for r²SCAN+rVV10. The polarisation by the tetragonal route, against spontaneous ones inferred from Y-doped HfO2 films: 12% off on 3 values (mark 20%). This met our marks. That polarisation, against √3 times the remanent one of (111) HfO2 films with Ce, Y or Zr: 2.1 times as large on 5 values (mark 20%); the changes are 46% off; 2 of 2 go the right way. This missed our marks. A remanent value counts only the part of a film that is polar and switches."], "agreement": {"margin": 0.3, "all methods": {"on_each_pair's_order": {"agree": 3, "disagree": 0}}}}]}